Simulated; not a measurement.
{"formula": "Mg3Pd2Zn3", "space_group": "Cmcm", "property": "optical response and colour of a metal", "method": {"name": "r²SCAN", "program": "dft", "known_error": "In our tests on 21 metals, its reflectance near 633 nm missed the measured one by 4 percentage points in the median, but by 19 to 28 in copper, TiN and AuAl₂, and in an earlier test by 38 in VN."}, "notes": ["The spectrum is that of independent particles, without local fields or spin–orbit coupling. The free electrons' damping isn't calculated, but taken as 0.1 eV. The transitions between bands are smeared by 0.1 eV, and their lifetimes, which would smooth peaks and dips, are left out.", "A reflectance is a flat surface's at normal incidence, and the colour is that of its mirror reflection in daylight. They and ε are means over polarisations. The film is free-standing and has that mean ε, and the sunlight is AM1.5G. The sphere is far smaller than the wavelength, and a value for a range is a mean over photon energy.", "The lowest plasmon is taken as the first energy at which ε₁ rises through zero with an ε₂ under 2, or under 5 if that zero is sharp. The strongest peak of energy loss can lie far higher. Over 8 eV ε₁ often grazes zero, so the plasmon can be many eV wide, and another zero could have counted. Its energy hasn't been tested against measurement."], "values": {"unscreened_plasma_energy_of_free_electrons_eV": 6.35, "least_unscreened_plasma_energy_over_polarisations_eV": 5.54, "polarisation_of_plasmon_and_onset": "along c", "lowest_plasmon_eV": 12.15, "interband_onset_eV": null, "reflectance_percent": {"450 nm": 60, "550 nm": 68, "633 nm": 80, "650 nm": 81}, "permittivity_at_633_nm": {"ε1": -16, "ε2": 9.5}, "interband_ε2": {"0.5 eV": 111, "0.75 eV": 66, "1 eV": 43, "1.25 eV": 25, "1.5 eV": 16, "2 eV": 8.5, "3 eV": 9.1, "5 eV": 3.5}, "plasmonic_quality_−ε1/ε2_at_633_nm": 1.7, "colour_CIELAB": {"L*": 87, "a*": 6, "b*": 8, "C*": 10}, "sunlight_absorbed_by_an_opaque_piece_percent": 23, "daylight_through_a_10_nm_film_percent": 37, "width_of_hyperbolic_range_eV": 0.0, "absorption_of_a_small_sphere_in_water_um2_per_um3": {"400 to 700 nm": 20, "700 to 1350 nm": 2.2}, "mean_interband_ε2_from_800_to_2500_nm": 47}, "structure": {"cell": {"a": 3.031, "b": 10.208, "c": 16.958}, "sites": [["Mg", "4c", 0, 0.1473, 0.25], ["Mg", "8f", 0, 0.4673, 0.117], ["Pd", "8f", 0, 0.2592, 0.6239], ["Zn", "4c", 0, 0.8789, 0.25], ["Zn", "8f", 0, 0.1374, 0.0145]], "relaxed_in": "r²SCAN", "starting_structure": "a calculated one from the Alexandria database"}, "ground_state": {"method": "r²SCAN", "program": "dft", "energy_above_hull_meV_per_atom": 106, "magnetic_order": "none"}, "notes_on_the_results": {"notes": ["The free electrons' plasma energy is 6.35 eV (5.5 along a, 6.0 along b and 7.4 along c). The plasmon is given for light polarised along c, where the crystal conducts best. With the transitions between bands, the lowest plasmon lies at 12.15 eV, where that polarisation's ε₁ rises through zero and ε₂, with the free electrons' part, is 0.96.", "Up to 8 eV, the mean ε₂ of the transitions between bands has a local peak of 11 at 2.7 eV. For light polarised along c, the ε₂ of the transitions between bands is already over 1 at 0.3 eV, the lowest energy that is looked at, so no onset is given. A clear window, in which it stays under 1 just above the plasmon, is looked for only where the plasmon lies under 5 eV.", "At 633 nm, depending on the polarisation, it reflects 76% along a, 80% along b and 83% along c, a contrast of 7 points.", "The absorption of a small sphere of it in water has no strong, clear peak between 0.5 and 5 eV, but rises to 151 μm² per μm³ by 5 eV. The sphere's plasmon needs ε₁ near −3.5 and a small ε₂."]}, "run_times": {"this_property": ["r²SCAN single point with independent-particle optics (16 atoms, 300 k-points, 205 bands, k·p interpolation between the k-points): 1.9 min on 16 vCPUs (Intel Xeon)."]}}